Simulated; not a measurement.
{"formula": "CaTc2F11", "space_group": "I4/mcm", "property": "magnetic ground state among collinear orders", "method": {"name": "r²SCAN", "program": "dft", "known_error": "On oxides and halides that come out as metals without a U in our tests, it told rightly whether a magnet has a net moment or is an antiferromagnet in 25 of 44, and gave moments to 32 of 38 that have no magnetic order. Its competing phases and elements may have used any of our builds. Put on one zero, their energies agreed within 0.13 meV per atom in nine of ten, but about one magnetic run in fifty ended in another state."}, "notes": ["The moments are spins alone, and a site's is that within a sphere whose radius is about 0.4 of its atom's shortest bond. That holds only a third to three quarters of a 4d or 5d ion's spin.", "A label such as F2 counts that element's sites, in the structure's order.", "The polarisation is averaged over about 0.1 eV.", "Without a U, r²SCAN can turn an insulating oxide or halide with moments into a metal.", "r²SCAN can give a metal moments that are too large, or that the real one lacks, and can choose the wrong order."], "caution": "Some of these results are doubtful; see the notes after them.", "structure": {"cell": {"a": 8.821, "c": 10.354}, "sites": [["Ca", "4a", 0, 0, 0.25], ["Tc", "8h", 0.1619, 0.6619, 0], ["F", "4d", 0, 0.5, 0], ["F", "8h", 0.3071, 0.8071, 0], ["F", "32m", 0.0572, 0.2239, 0.3709]], "relaxed_in": "r²SCAN", "starting_structure": "a calculated one from the Alexandria database"}, "values": {"magnetic_order": "ferromagnetic", "kind_of_order_is_decided_in_this_method": false, "net_moment_μB_per_formula_unit": 5.0, "magnetisation_T": 0.29, "site_moments_μB": {"Tc": 1.3, "F2": 0.07, "F3": 0.07}, "spin_polarisation_at_fermi_level_percent": 100, "whole_band_gap_of_the_insulating_spin_eV": 4.3, "list_of_orders": [{"order": "parallel spins", "energy_meV_per_magnetic_atom": 0}, {"order": "spins opposed in none of the Tc–Tc pairs at 4.04 Å, half at 4.68 Å, half at 5.62 Å and none at 5.91 Å", "energy_meV_per_magnetic_atom": 1.4}, {"order": "spins opposed in none of the Tc–Tc pairs at 4.04 Å, none at 4.68 Å, all at 5.62 Å and all at 5.91 Å", "energy_meV_per_magnetic_atom": 1.6}, {"order": "spins opposed in none of the Tc–Tc pairs at 4.04 Å, half at 4.68 Å, half at 5.62 Å and all at 5.91 Å", "energy_meV_per_magnetic_atom": 2.3}, {"order": "spins opposed in all of the Tc–Tc pairs at 4.04 Å, half at 4.68 Å, half at 5.62 Å and half at 5.91 Å", "energy_meV_per_magnetic_atom": 48}]}, "ground_state": {"method": "r²SCAN", "program": "dft", "energy_above_hull_meV_per_atom": 17}, "notes_on_the_results": {"notes": ["By their coarse meshes of k-points, the list's energies can be several meV off.", "The magnetic order is undecided, since the lowest states are too close to rank with confidence. One of them has opposed spins and no net moment, and the values are for another. The pairs that F bridges at over 140° are Tc–F–Tc at 4.04 Å (180°).", "This is the lowest state found from 12 collinear starts. The list's distances and energies, per Tc, are from rougher runs with fewer k-points, on the structure relaxed from parallel spins. With the two compared states relaxed and with the full k-points, the best other state lies 2.0 meV per Tc higher. The list leaves out further states, from +3.0 up.", "The ground state's Fermi level lies less than 0.1 eV below a gap of about 1.6 eV, with 2 holes between them for every 28 atoms. It is a half-metal, with its gap in the minority spin."]}}